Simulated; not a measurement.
{"formula": "AgNbF6", "space_group": "P-31c", "property": "Bader charges", "method": {"name": "r²SCAN, with Bader's analysis of the density", "program": "our DFT code", "known_error": "In our tests on over 100 crystals, our DFT code's and VASP's mean charges of an element differed by 0.01 e in the median, and by about 0.3 e at most, in perchlorates, where our DFT code's match a calculation with all the electrons."}, "notes": ["A Bader charge is not an oxidation state: in a salt it's usually smaller, and in an alloy it also counts how the atoms share the space.", "Our own script averages the atoms' charges, and gives any maximum of the density on a bond between two like atoms of a non-metal or metalloid to those atoms.", "The remaining notes are on the crystal's structure and ground state.", "r²SCAN puts Cu's and Ag's filled d levels too high, so such a compound's gap is typically 1 to 2 eV too narrow, and can close."], "values": {"mean_charges_e": {"Ag": 0.88, "Nb": 3.15, "F": -0.67}, "mean_basin_volumes_Å3": {"Ag": 20.5, "Nb": 8.5, "F": 16.2}}, "structure": {"cell": {"a": 5.286, "c": 10.73}, "sites": [["Ag", "2c", "1/3", "2/3", 0.25], ["Nb", "2b", 0, 0, 0], ["F", "12i", 0.004, 0.295, 0.1037]], "relaxed_in": "r²SCAN", "starting_structure": "a calculated one from the Alexandria database"}, "ground_state": {"method": "r²SCAN", "program": "our DFT code", "energy_above_hull_meV_per_atom": 6, "magnetic_order": "none"}, "notes_on_the_results": {"notes": ["The basins leave out 3% of the cell, where the density is under 0.001 electrons per bohr³.", "The remaining notes are on the crystal's structure and ground state.", "The crystal lies 6 meV per atom above another structure of this formula, one from the Materials Project in space group P4_2/mcm."]}, "run_times": {"this_property": ["Our DFT code, r²SCAN single point with Bader charges (16 atoms, 196 k-points): 16 s on 4 vCPUs (AMD EPYC)."]}}